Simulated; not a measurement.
{"formula": "LiZnAsO4·H2O", "space_group": "Pna2_1", "property": "infrared spectrum", "method": {"name": "r²SCAN, from the harmonic vibrations at Γ and the Born charges", "program": "dft", "known_error": "In our tests of r²SCAN on 200 measured infrared and Raman lines of 41 crystals, half of the frequencies were within 1.6% and nine in ten within 7%, soft ones worst, but no intensity was compared with a measurement."}, "notes": ["By symmetry, the optical modes are 30A2, seen in Raman spectra alone; and 29A1 + 29B1 + 29B2, seen in both Raman and infrared spectra.", "Only a few kinds of bond are examined in naming a mode's motion, so it may also stretch others.", "The lines are at their harmonic, transverse frequencies. Stability away from Γ wasn't calculated. Intensities are areas, averaged over directions and for a mole of the formula as it's written. A relative one has the largest as 100, and is null where symmetry forbids the line. Brackets give the direction of the field that is absorbed. Only the main shares of the kinetic energy are given.", "Harmonic stretches of bonds to H lie several per cent above the real ones.", "The remaining notes are on the crystal's structure and ground state.", "The gap in r²SCAN is typically 20 to 30% too narrow, by our tests."], "values": {"infrared_active_lines": 87, "strongest_line_cm-1": 831, "its_intensity_km_per_mol": 643, "total_intensity_km_per_mol": 5287, "highest_polar_longitudinal_frequency_cm-1": 3704, "lines": [{"frequency_cm-1": 43, "symmetry": "A1 (∥ c)", "relative_intensity": 0, "raman_active": true, "kinetic_energy": "O 37%, As 32%, Zn 29%", "motion": "shifts AsO₄ groups"}, {"frequency_cm-1": 48, "symmetry": "B2 (∥ b)", "relative_intensity": 0, "raman_active": true, "kinetic_energy": "Zn 34%, As 32%, O 30%", "motion": "shifts AsO₄ groups"}, {"frequency_cm-1": 61, "symmetry": "A2", "relative_intensity": null, "raman_active": true, "kinetic_energy": "O 73%, H 20%", "motion": "shifts H₂O groups"}, {"frequency_cm-1": 69, "symmetry": "A1 (∥ c)", "relative_intensity": 3, "raman_active": true, "kinetic_energy": "O 71%, H 20%", "motion": "shifts H₂O groups"}, {"frequency_cm-1": 72, "symmetry": "B2 (∥ b)", "relative_intensity": 0, "raman_active": true, "kinetic_energy": "O 69%"}, {"frequency_cm-1": 81, "symmetry": "A1 (∥ c)", "relative_intensity": 0, "raman_active": true, "kinetic_energy": "Zn 42%, As 33%, O 23%"}, {"frequency_cm-1": 82, "symmetry": "A2", "relative_intensity": null, "raman_active": true, "kinetic_energy": "O 68%, Zn 18%"}, {"frequency_cm-1": 87, "symmetry": "B1 (∥ a)", "relative_intensity": 0, "raman_active": true, "kinetic_energy": "O 61%, Zn 20%, As 18%"}, {"frequency_cm-1": 92, "symmetry": "B1 (∥ a)", "relative_intensity": 0, "raman_active": true, "kinetic_energy": "O 68%", "motion": "shifts H₂O groups"}, {"frequency_cm-1": 93, "symmetry": "A2", "relative_intensity": null, "raman_active": true, "kinetic_energy": "Zn 42%, O 35%, As 23%"}, {"frequency_cm-1": 105, "symmetry": "B2 (∥ b)", "relative_intensity": 0, "raman_active": true, "kinetic_energy": "O 49%, As 26%, Zn 23%"}, {"frequency_cm-1": 107, "symmetry": "B1 (∥ a)", "relative_intensity": 0, "raman_active": true, "kinetic_energy": "O 71%, Zn 15%"}, {"frequency_cm-1": 111, "symmetry": "A1 (∥ c)", "relative_intensity": 1, "raman_active": true, "kinetic_energy": "O 68%, Zn 22%"}, {"frequency_cm-1": 114, "symmetry": "A2", "relative_intensity": null, "raman_active": true, "kinetic_energy": "As 41%, Zn 29%, O 28%", "motion": "shifts AsO₄ groups"}, {"frequency_cm-1": 117, "symmetry": "B1 (∥ a)", "relative_intensity": 0, "raman_active": true, "kinetic_energy": "Zn 42%, O 34%, As 21%"}, {"frequency_cm-1": 118, "symmetry": "B2 (∥ b)", "relative_intensity": 0, "raman_active": true, "kinetic_energy": "O 81%", "motion": "shifts H₂O groups"}, {"frequency_cm-1": 118, "symmetry": "A2", "relative_intensity": null, "raman_active": true, "kinetic_energy": "O 46%, Zn 34%"}, {"frequency_cm-1": 122, "symmetry": "A1 (∥ c)", "relative_intensity": 5, "raman_active": true, "kinetic_energy": "O 69%, Zn 18%"}, {"frequency_cm-1": 140, "symmetry": "A2", "relative_intensity": null, "raman_active": true, "kinetic_energy": "O 61%, Zn 25%"}, {"frequency_cm-1": 142, "symmetry": "B1 (∥ a)", "relative_intensity": 0, "raman_active": true, "kinetic_energy": "O 56%, Zn 33%"}, {"frequency_cm-1": 147, "symmetry": "B2 (∥ b)", "relative_intensity": 3, "raman_active": true, "kinetic_energy": "O 79%", "motion": "shifts H₂O groups"}, {"frequency_cm-1": 151, "symmetry": "B1 (∥ a)", "relative_intensity": 3, "raman_active": true, "kinetic_energy": "O 53%, As 20%, Zn 18%"}, {"frequency_cm-1": 166, "symmetry": "B2 (∥ b)", "relative_intensity": 2, "raman_active": true, "kinetic_energy": "O 48%, Zn 43%"}, {"frequency_cm-1": 167, "symmetry": "A1 (∥ c)", "relative_intensity": 11, "raman_active": true, "kinetic_energy": "O 72%, H 17%", "motion": "shifts H₂O groups"}, {"frequency_cm-1": 170, "symmetry": "B1 (∥ a)", "relative_intensity": 0, "raman_active": true, "kinetic_energy": "O 59%, Zn 15%"}, {"frequency_cm-1": 172, "symmetry": "B2 (∥ b)", "relative_intensity": 0, "raman_active": true, "kinetic_energy": "O 68%", "motion": "shifts H₂O groups"}, {"frequency_cm-1": 173, "symmetry": "A2", "relative_intensity": null, "raman_active": true, "kinetic_energy": "O 53%, Zn 28%"}, {"frequency_cm-1": 175, "symmetry": "A2", "relative_intensity": null, "raman_active": true, "kinetic_energy": "O 59%, Zn 20%"}, {"frequency_cm-1": 188, "symmetry": "A1 (∥ c)", "relative_intensity": 0, "raman_active": true, "kinetic_energy": "O 77%"}, {"frequency_cm-1": 189, "symmetry": "B1 (∥ a)", "relative_intensity": 0, "raman_active": true, "kinetic_energy": "O 63%, Zn 24%"}, {"frequency_cm-1": 197, "symmetry": "A2", "relative_intensity": null, "raman_active": true, "kinetic_energy": "O 74%"}, {"frequency_cm-1": 205, "symmetry": "A1 (∥ c)", "relative_intensity": 3, "raman_active": true, "kinetic_energy": "O 48%, Zn 40%"}, {"frequency_cm-1": 208, "symmetry": "B2 (∥ b)", "relative_intensity": 5, "raman_active": true, "kinetic_energy": "Zn 47%, O 35%"}, {"frequency_cm-1": 212, "symmetry": "B1 (∥ a)", "relative_intensity": 4, "raman_active": true, "kinetic_energy": "O 56%, Zn 22%, As 19%"}, {"frequency_cm-1": 224, "symmetry": "A2", "relative_intensity": null, "raman_active": true, "kinetic_energy": "O 53%, As 27%"}, {"frequency_cm-1": 232, "symmetry": "A1 (∥ c)", "relative_intensity": 2, "raman_active": true, "kinetic_energy": "O 59%, Zn 27%"}, {"frequency_cm-1": 233, "symmetry": "B2 (∥ b)", "relative_intensity": 5, "raman_active": true, "kinetic_energy": "O 52%, Zn 27%, As 19%"}, {"frequency_cm-1": 236, "symmetry": "B1 (∥ a)", "relative_intensity": 11, "raman_active": true, "kinetic_energy": "O 50%, Zn 24%, As 20%"}, {"frequency_cm-1": 237, "symmetry": "A2", "relative_intensity": null, "raman_active": true, "kinetic_energy": "O 43%, Zn 35%, As 19%"}, {"frequency_cm-1": 239, "symmetry": "A1 (∥ c)", "relative_intensity": 2, "raman_active": true, "kinetic_energy": "O 41%, Zn 35%, As 21%"}, {"frequency_cm-1": 243, "symmetry": "B2 (∥ b)", "relative_intensity": 0, "raman_active": true, "kinetic_energy": "O 61%, Zn 22%, As 16%"}, {"frequency_cm-1": 286, "symmetry": "A1 (∥ c)", "relative_intensity": 4, "raman_active": true, "kinetic_energy": "O 65%, As 15%", "motion": "bends AsO₄ groups"}, {"frequency_cm-1": 290, "symmetry": "A2", "relative_intensity": null, "raman_active": true, "kinetic_energy": "O 73%, As 23%", "motion": "bends AsO₄ groups"}, {"frequency_cm-1": 300, "symmetry": "B2 (∥ b)", "relative_intensity": 2, "raman_active": true, "kinetic_energy": "O 68%", "motion": "bends AsO₄ groups"}, {"frequency_cm-1": 304, "symmetry": "B1 (∥ a)", "relative_intensity": 0, "raman_active": true, "kinetic_energy": "O 68%, As 23%", "motion": "bends AsO₄ groups"}, {"frequency_cm-1": 318, "symmetry": "A2", "relative_intensity": null, "raman_active": true, "kinetic_energy": "O 58%, H 23%"}, {"frequency_cm-1": 320, "symmetry": "B1 (∥ a)", "relative_intensity": 8, "raman_active": true, "kinetic_energy": "O 73%", "motion": "bends AsO₄ groups"}, {"frequency_cm-1": 325, "symmetry": "A1 (∥ c)", "relative_intensity": 0, "raman_active": true, "kinetic_energy": "O 66%, As 17%"}, {"frequency_cm-1": 326, "symmetry": "B2 (∥ b)", "relative_intensity": 2, "raman_active": true, "kinetic_energy": "O 70%, As 19%", "motion": "bends AsO₄ groups"}, {"frequency_cm-1": 330, "symmetry": "A2", "relative_intensity": null, "raman_active": true, "kinetic_energy": "O 37%, H 37%, Li 19%"}, {"frequency_cm-1": 338, "symmetry": "A1 (∥ c)", "relative_intensity": 18, "raman_active": true, "kinetic_energy": "H 59%, O 32%", "motion": "turns H₂O groups"}, {"frequency_cm-1": 387, "symmetry": "B1 (∥ a)", "relative_intensity": 8, "raman_active": true, "kinetic_energy": "Li 58%, O 27%"}, {"frequency_cm-1": 390, "symmetry": "A2", "relative_intensity": null, "raman_active": true, "kinetic_energy": "Li 52%, O 32%"}, {"frequency_cm-1": 401, "symmetry": "B2 (∥ b)", "relative_intensity": 3, "raman_active": true, "kinetic_energy": "Li 66%, O 16%"}, {"frequency_cm-1": 404, "symmetry": "A1 (∥ c)", "relative_intensity": 1, "raman_active": true, "kinetic_energy": "Li 63%, O 27%"}, {"frequency_cm-1": 414, "symmetry": "A1 (∥ c)", "relative_intensity": 0, "raman_active": true, "kinetic_energy": "Li 39%, O 29%"}, {"frequency_cm-1": 417, "symmetry": "B2 (∥ b)", "relative_intensity": 17, "raman_active": true, "kinetic_energy": "O 51%, Li 27%"}, {"frequency_cm-1": 418, "symmetry": "A2", "relative_intensity": null, "raman_active": true, "kinetic_energy": "O 40%, Li 27%"}, {"frequency_cm-1": 425, "symmetry": "B1 (∥ a)", "relative_intensity": 0, "raman_active": true, "kinetic_energy": "O 53%, Li 25%"}, {"frequency_cm-1": 439, "symmetry": "B2 (∥ b)", "relative_intensity": 14, "raman_active": true, "kinetic_energy": "O 43%, Li 43%"}, {"frequency_cm-1": 439, "symmetry": "B1 (∥ a)", "relative_intensity": 4, "raman_active": true, "kinetic_energy": "O 69%", "motion": "bends AsO₄ groups"}, {"frequency_cm-1": 441, "symmetry": "A1 (∥ c)", "relative_intensity": 10, "raman_active": true, "kinetic_energy": "O 52%, Li 37%"}, {"frequency_cm-1": 448, "symmetry": "B2 (∥ b)", "relative_intensity": 1, "raman_active": true, "kinetic_energy": "O 73%"}, {"frequency_cm-1": 448, "symmetry": "A2", "relative_intensity": null, "raman_active": true, "kinetic_energy": "O 62%, Li 21%", "motion": "stretches Zn–O"}, {"frequency_cm-1": 454, "symmetry": "B1 (∥ a)", "relative_intensity": 24, "raman_active": true, "kinetic_energy": "Li 56%, O 32%"}, {"frequency_cm-1": 458, "symmetry": "A1 (∥ c)", "relative_intensity": 0, "raman_active": true, "kinetic_energy": "O 61%", "motion": "stretches Zn–O"}, {"frequency_cm-1": 470, "symmetry": "B2 (∥ b)", "relative_intensity": 10, "raman_active": true, "kinetic_energy": "O 47%, Li 36%"}, {"frequency_cm-1": 475, "symmetry": "A2", "relative_intensity": null, "raman_active": true, "kinetic_energy": "O 49%, Li 33%"}, {"frequency_cm-1": 477, "symmetry": "B1 (∥ a)", "relative_intensity": 5, "raman_active": true, "kinetic_energy": "Li 57%, O 35%"}, {"frequency_cm-1": 479, "symmetry": "A1 (∥ c)", "relative_intensity": 0, "raman_active": true, "kinetic_energy": "O 66%, Li 28%"}, {"frequency_cm-1": 497, "symmetry": "A2", "relative_intensity": null, "raman_active": true, "kinetic_energy": "Li 48%, O 44%"}, {"frequency_cm-1": 507, "symmetry": "A1 (∥ c)", "relative_intensity": 43, "raman_active": true, "kinetic_energy": "O 65%, Li 16%", "motion": "bends AsO₄ groups"}, {"frequency_cm-1": 511, "symmetry": "B1 (∥ a)", "relative_intensity": 5, "raman_active": true, "kinetic_energy": "O 73%, Li 17%", "motion": "bends AsO₄ groups"}, {"frequency_cm-1": 511, "symmetry": "B2 (∥ b)", "relative_intensity": 1, "raman_active": true, "kinetic_energy": "O 62%, Li 31%"}, {"frequency_cm-1": 512, "symmetry": "A2", "relative_intensity": null, "raman_active": true, "kinetic_energy": "O 71%", "motion": "bends AsO₄ groups"}, {"frequency_cm-1": 517, "symmetry": "B2 (∥ b)", "relative_intensity": 22, "raman_active": true, "kinetic_energy": "O 67%, Li 21%", "motion": "bends AsO₄ groups"}, {"frequency_cm-1": 525, "symmetry": "A1 (∥ c)", "relative_intensity": 0, "raman_active": true, "kinetic_energy": "O 59%, Li 31%", "motion": "bends AsO₄ groups"}, {"frequency_cm-1": 527, "symmetry": "B1 (∥ a)", "relative_intensity": 2, "raman_active": true, "kinetic_energy": "O 67%, H 17%", "motion": "bends AsO₄ groups"}, {"frequency_cm-1": 536, "symmetry": "A2", "relative_intensity": null, "raman_active": true, "kinetic_energy": "O 53%, Li 26%, H 17%"}, {"frequency_cm-1": 548, "symmetry": "A1 (∥ c)", "relative_intensity": 45, "raman_active": true, "kinetic_energy": "H 65%, Li 23%", "motion": "turns H₂O groups"}, {"frequency_cm-1": 564, "symmetry": "A2", "relative_intensity": null, "raman_active": true, "kinetic_energy": "H 48%, Li 27%, O 24%"}, {"frequency_cm-1": 580, "symmetry": "B2 (∥ b)", "relative_intensity": 10, "raman_active": true, "kinetic_energy": "H 71%, O 17%", "motion": "turns H₂O groups"}, {"frequency_cm-1": 582, "symmetry": "B1 (∥ a)", "relative_intensity": 13, "raman_active": true, "kinetic_energy": "H 63%, O 23%", "motion": "turns H₂O groups"}, {"frequency_cm-1": 607, "symmetry": "B1 (∥ a)", "relative_intensity": 0, "raman_active": true, "kinetic_energy": "H 76%", "motion": "turns H₂O groups"}, {"frequency_cm-1": 608, "symmetry": "B2 (∥ b)", "relative_intensity": 36, "raman_active": true, "kinetic_energy": "H 80%", "motion": "turns H₂O groups"}, {"frequency_cm-1": 707, "symmetry": "A1 (∥ c)", "relative_intensity": 5, "raman_active": true, "kinetic_energy": "H 92%", "motion": "turns H₂O groups"}, {"frequency_cm-1": 714, "symmetry": "A2", "relative_intensity": null, "raman_active": true, "kinetic_energy": "H 88%", "motion": "turns H₂O groups"}, {"frequency_cm-1": 730, "symmetry": "B2 (∥ b)", "relative_intensity": 4, "raman_active": true, "kinetic_energy": "H 93%", "motion": "turns H₂O groups"}, {"frequency_cm-1": 736, "symmetry": "B1 (∥ a)", "relative_intensity": 2, "raman_active": true, "kinetic_energy": "H 93%", "motion": "turns H₂O groups"}, {"frequency_cm-1": 802, "symmetry": "A1 (∥ c)", "relative_intensity": 70, "raman_active": true, "kinetic_energy": "O 84%, As 16%", "motion": "stretches As–O antisymmetrically"}, {"frequency_cm-1": 803, "symmetry": "B2 (∥ b)", "relative_intensity": 2, "raman_active": true, "kinetic_energy": "O 84%, As 16%", "motion": "stretches As–O antisymmetrically"}, {"frequency_cm-1": 806, "symmetry": "A2", "relative_intensity": null, "raman_active": true, "kinetic_energy": "O 84%, As 16%", "motion": "stretches As–O antisymmetrically"}, {"frequency_cm-1": 808, "symmetry": "B1 (∥ a)", "relative_intensity": 3, "raman_active": true, "kinetic_energy": "O 83%, As 16%", "motion": "stretches As–O antisymmetrically"}, {"frequency_cm-1": 815, "symmetry": "A1 (∥ c)", "relative_intensity": 0, "raman_active": true, "kinetic_energy": "O 86%", "motion": "stretches As–O antisymmetrically"}, {"frequency_cm-1": 817, "symmetry": "B2 (∥ b)", "relative_intensity": 67, "raman_active": true, "kinetic_energy": "O 85%", "motion": "stretches As–O antisymmetrically"}, {"frequency_cm-1": 828, "symmetry": "A2", "relative_intensity": null, "raman_active": true, "kinetic_energy": "O 83%, As 16%", "motion": "stretches As–O antisymmetrically"}, {"frequency_cm-1": 831, "symmetry": "B1 (∥ a)", "relative_intensity": 100, "raman_active": true, "kinetic_energy": "O 81%, As 18%", "motion": "stretches As–O antisymmetrically"}, {"frequency_cm-1": 834, "symmetry": "A1 (∥ c)", "relative_intensity": 0, "raman_active": true, "kinetic_energy": "O 81%, As 19%", "motion": "stretches As–O antisymmetrically"}, {"frequency_cm-1": 851, "symmetry": "B1 (∥ a)", "relative_intensity": 0, "raman_active": true, "kinetic_energy": "O 91%", "motion": "stretches As–O"}, {"frequency_cm-1": 857, "symmetry": "B2 (∥ b)", "relative_intensity": 8, "raman_active": true, "kinetic_energy": "O 95%", "motion": "stretches As–O"}, {"frequency_cm-1": 857, "symmetry": "A2", "relative_intensity": null, "raman_active": true, "kinetic_energy": "O 94%", "motion": "stretches As–O"}, {"frequency_cm-1": 866, "symmetry": "A1 (∥ c)", "relative_intensity": 7, "raman_active": true, "kinetic_energy": "O 95%", "motion": "stretches As–O"}, {"frequency_cm-1": 902, "symmetry": "B1 (∥ a)", "relative_intensity": 0, "raman_active": true, "kinetic_energy": "O 83%", "motion": "stretches As–O antisymmetrically"}, {"frequency_cm-1": 908, "symmetry": "B2 (∥ b)", "relative_intensity": 0, "raman_active": true, "kinetic_energy": "O 78%, As 17%", "motion": "stretches As–O antisymmetrically"}, {"frequency_cm-1": 914, "symmetry": "A2", "relative_intensity": null, "raman_active": true, "kinetic_energy": "O 80%, As 17%", "motion": "stretches As–O antisymmetrically"}, {"frequency_cm-1": 1583, "symmetry": "B1 (∥ a)", "relative_intensity": 14, "raman_active": true, "kinetic_energy": "H 93%", "motion": "bends H₂O groups"}, {"frequency_cm-1": 1586, "symmetry": "B2 (∥ b)", "relative_intensity": 0, "raman_active": true, "kinetic_energy": "H 93%", "motion": "bends H₂O groups"}, {"frequency_cm-1": 1602, "symmetry": "A1 (∥ c)", "relative_intensity": 4, "raman_active": true, "kinetic_energy": "H 94%", "motion": "bends H₂O groups"}, {"frequency_cm-1": 1604, "symmetry": "A2", "relative_intensity": null, "raman_active": true, "kinetic_energy": "H 94%", "motion": "bends H₂O groups"}, {"frequency_cm-1": 3555, "symmetry": "A1 (∥ c)", "relative_intensity": 31, "raman_active": true, "kinetic_energy": "H 96%", "motion": "stretches O–H symmetrically"}, {"frequency_cm-1": 3555, "symmetry": "A2", "relative_intensity": null, "raman_active": true, "kinetic_energy": "H 96%", "motion": "stretches O–H symmetrically"}, {"frequency_cm-1": 3622, "symmetry": "B1 (∥ a)", "relative_intensity": 11, "raman_active": true, "kinetic_energy": "H 96%", "motion": "stretches O–H symmetrically"}, {"frequency_cm-1": 3623, "symmetry": "B2 (∥ b)", "relative_intensity": 0, "raman_active": true, "kinetic_energy": "H 96%", "motion": "stretches O–H symmetrically"}, {"frequency_cm-1": 3688, "symmetry": "B2 (∥ b)", "relative_intensity": 63, "raman_active": true, "kinetic_energy": "H 92%", "motion": "stretches O–H antisymmetrically"}, {"frequency_cm-1": 3689, "symmetry": "B1 (∥ a)", "relative_intensity": 2, "raman_active": true, "kinetic_energy": "H 92%", "motion": "stretches O–H antisymmetrically"}, {"frequency_cm-1": 3696, "symmetry": "A1 (∥ c)", "relative_intensity": 55, "raman_active": true, "kinetic_energy": "H 93%", "motion": "stretches O–H antisymmetrically"}, {"frequency_cm-1": 3698, "symmetry": "A2", "relative_intensity": null, "raman_active": true, "kinetic_energy": "H 93%", "motion": "stretches O–H antisymmetrically"}]}, "structure": {"cell": {"a": 11.032, "b": 8.221, "c": 5.098}, "sites": [["Li", "4a", 0.1827, 0.1737, 0], ["Zn", "4a", 0.1222, 0.3685, 0.499], ["H", "4a", 0.0167, 0.9609, 0.3431], ["H", "4a", 0.035, 0.8312, 0.5677], ["As", "4a", 0.1674, 0.5828, 0.9945], ["O", "4a", 0.0182, 0.0838, 1.0028], ["O", "4a", 0.0418, 0.6842, 0.9034], ["O", "4a", 0.1639, 0.3923, 0.867], ["O", "4a", 0.183, 0.5665, 0.3239], ["O", "4a", 0.2115, 0.1803, 0.3694]], "relaxed_in": "r²SCAN", "starting_structure": "a measured one from the Crystallography Open Database"}, "ground_state": {"method": "r²SCAN", "program": "dft", "energy_above_hull_meV_per_atom": 15, "magnetic_order": "none"}, "notes_on_the_results": {"notes": ["The Born charges, as means over directions and each element's atoms, are 1.06 for Li, 2.11 for Zn, 0.51 for H, 3.28 for As and −1.50 for O. A line's dipole needn't follow from the mean Born charges, since their principal values run from 0.30 to 0.83 for H and from −2.69 to −0.71 for O."]}, "run_times": {"this_property": ["r²SCAN DFPT Γ-point phonons, permittivity and Born charges with their ground state (40 atoms, 24 k-points, further k-points of its own for the field's response): 9.8 min on 4 vCPUs (Intel Xeon 6975P-C)."]}}